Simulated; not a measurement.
{"formula": "Ag2Cd3P10", "space_group": "R3m", "property": "point defect", "of": {"defect": "C on P's site", "site": ["P", "3a", 0, 0, 0.5343]}, "method": {"name": "HSE06 supercell at one k-point, with the atoms held where r²SCAN left them after a search in PBEsol, and corrected for its size", "program": "VASP 6.6.1, with our DFT code for the band gap and the permittivities, and pydefect 0.10.1 for the correction"}, "notes": ["Only the nearest neighbours are listed, so longer bonds may be left out.", "The remaining notes are on the crystal's structure and ground state.", "The gap in r²SCAN is typically 20 to 30% too narrow, by our tests."], "caution": "Some of these results are doubtful; see the notes after them.", "structure": {"cell": {"a": 7.642, "c": 18.471}, "sites": [["Ag", "3a", 0, 0, 0], ["Ag", "3a", 0, 0, 0.4004], ["Cd", "9b", 0.1288, 0.8712, 0.8713], ["P", "3a", 0, 0, 0.5343], ["P", "9b", 0.1598, 0.8402, 0.7293], ["P", "9b", 0.1773, 0.8227, 0.2408], ["P", "9b", 0.1782, 0.8218, 0.3592]], "relaxed_in": "r²SCAN", "starting_structure": "a guess, made by putting other elements into another crystal's structure, and relaxing or resizing it with learned potentials"}, "values": {"host_band_gap_eV": 1.53, "stable_charges": [0, -1], "transition_levels": [{"charges": "0/-1", "above_valence_band_eV": null, "below_conduction_band_eV": null}]}, "ground_state": {"method": "r²SCAN", "program": "our DFT code", "energy_above_hull_meV_per_atom": 0, "magnetic_order": "none"}, "notes_on_the_results": {"notes": ["Charges from +1 to −1 were calculated, in a supercell of 60 atoms whose images lie 10.8 Å apart. There, at one mean-value k-point, away from Γ, VASP relaxed twelve defect structures with PBEsol, and then, with r²SCAN, the best at each charge that the defect held. A relaxation stops, often at its first step in the second functional, once it is predicted to gain under 4 meV more in the first or 8 meV in the second, and that gain is counted. One that runs out of steps may have up to 50 meV left. The size correction (after Kumagai and Oba) uses a static permittivity of 12.7 to 12.9 by axis. Of three sites it is on the one that is lowest at a charge of −1, by 0.09 and 0.39 eV in PBEsol. Its other charges were started only there, and on another site its levels may differ. Of the four sites that P has, only three were calculated.", "VASP then ran HSE06 on three of the defect's structures and on the perfect cell, with the atoms held. Those are the states that were stable in r²SCAN or might become so, and the hybrid hasn't tested any other charge. The valence-band top is the perfect cell's highest level, moved by r²SCAN's step from its k-point to the true top, and the gap of 1.5 eV is HSE06's by our DFT code.", "A carrier is widely spread in the hybrid. In so small a cell its exchange with itself and the size correction then make its level too deep, so that isn't settled. In our tests such acceptors came out 0.15 to 0.35 eV deeper than measured.", "As the Fermi level rises through the gap, the defect's charge goes from 0 to −1. (0/−1) isn't settled, and came out 0.34 eV above the valence-band top and 1.18 eV below the conduction-band bottom. No positive state was found to be stable in the gap (though the crossing (+1/0) lies only 0.08 eV inside the valence band).", "Counting from the valence-band top, the study from r²SCAN's energies, in the same gap, has (0/−1) at 0.19 eV.", "At a charge of −1, it has 3 P at 1.83 Å and 1 Ag at 2.36 Å, where P had 3 P at 2.19 Å and 1 Ag at 2.47 Å. At a charge of 0, with one unpaired electron, it has 3 P at 1.82 Å and 1 Ag at 2.45 Å, where P had 3 P at 2.19 Å and 1 Ag at 2.47 Å, and lies 0.3 Å off the site.", "At a charge of 0 a carrier has a wide orbital, which in so small a cell gains up to 0.11 eV too much by exchange with itself, so it may be bound that much less."], "on_the_method": {"known_error": "Only two deep acceptors' levels were checked, which were 0.06 and 0.13 eV deeper than measured."}}, "run_times": {"this_property": ["Our DFT code, r²SCAN single point (15 atoms, 3×3×3 k-mesh): 4 s on 4 vCPUs (AMD EPYC).", "Our DFT code, HSE06 single point with band energies (15 atoms, 4×4×4 k-mesh, bands at 1 k-point): 99 s on 16 vCPUs (Intel Xeon).", "Our DFT code, r²SCAN single point with band energies (15 atoms, 4×4×4 k-mesh, bands at 4 k-points): 8 s on 4 vCPUs (AMD EPYC).", "Our DFT code, r²SCAN DFPT Γ-point phonons, permittivity and Born charges with their ground state (15 atoms, 4×4×4 k-mesh, further k-points of its own for the field's response): 64 s on 16 vCPUs (Intel Xeon).", "pydefect, finite-size charge corrections, 13 runs: 2 s each on 4 vCPUs, summing to 26 s.", "Its runs, timed or not, include those on the perfect crystal, and the semilocal search for the defect's structures."]}}